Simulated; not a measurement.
{"formula": "HgCd3Te4", "space_group": "P-43m", "property": "point defect", "of": {"defect": "Hg on Cd's site"}, "method": {"name": "HSE06 supercell at one k-point, with the atoms held where r²SCAN+rVV10 left them after a search in PBEsol, and corrected for its size", "program": "VASP 6.6.1, with our DFT code for the band gap and the permittivities, and pydefect 0.10.1 for the correction", "known_error": "This sort of defect wasn't checked systematically, but donors' levels deeper than 0.1 eV were 0.3 eV from measured ones on average, and anion vacancies' 0.5 eV."}, "notes": ["Charges from +2 to −2 were calculated, in a supercell of 48 atoms whose images lie 11.3 Å apart. There, at one mean-value k-point, away from Γ, VASP relaxed 14 defect structures with PBEsol, and then, with r²SCAN+rVV10, the best at each charge that the defect held. A relaxation stops, often at its first step in the second functional, once it is predicted to gain under 4 meV more in the first or 8 meV in the second, and that gain is counted. One that runs out of steps may have up to 50 meV left. The size correction (after Kumagai and Oba) uses a static permittivity of 13.2.", "An electron that might trap itself beside it wasn't sought. Only the nearest neighbours are listed, so longer bonds may be left out.", "The remaining notes are on the crystal's structure and ground state.", "The ground state's two gaps alone don't show whether spin–orbit coupling has inverted the bands.", "Without spin–orbit coupling, a narrow gap in r²SCAN+rVV10 of a compound of Sb, Te, Hg or Tl can be too wide as well as too narrow.", "With spin–orbit coupling a gap in r²SCAN+rVV10 is usually too narrow, unless the bands are inverted, so it needn't be nearer the real one than the gap without."], "caution": "Some of these results are doubtful; see the notes after them.", "structure": {"cell": {"a": 6.519}, "sites": [["Hg", "1a", 0, 0, 0], ["Cd", "3c", 0, 0.5, 0.5], ["Te", "4e", 0.2506, 0.2506, 0.2506]], "relaxed_in": "r²SCAN+rVV10", "starting_structure": "an ordered model of a disordered alloy, made by putting other elements into a structure from the Materials Project or the Crystallography Open Database and relaxing it with the learned potential PET-OMat"}, "values": {"host_band_gap_eV": 1.12, "stable_charges": [0], "transition_levels": []}, "ground_state": {"method": "r²SCAN+rVV10", "program": "our DFT code", "energy_above_hull_meV_per_atom": 4, "magnetic_order": "none"}, "notes_on_the_results": {"notes": ["VASP then ran HSE06 on one of the defect's structures and on the perfect cell, with the atoms held. Those are the states that were stable in r²SCAN or might become so, and the hybrid hasn't tested any other charge. The valence-band top is the perfect cell's highest level, moved by r²SCAN's step from its k-point to the true top, and the gap of 1.1 eV is HSE06's by our DFT code. These values leave out spin–orbit coupling, which narrows the ground state's gap by 0.26 eV.", "The defect is neutral at every Fermi level, with no level found in the gap. No positive state was found to be stable in the gap. No negative state was found to be stable in the gap.", "Counting from the valence-band top, the study from r²SCAN+rVV10's energies, in the same gap, has no level in the gap.", "At a charge of 0, it has 4 Te at 2.83 Å, where Cd had 4 Te at 2.82 Å.", "Another form of this crystal is 1 meV per atom lower, so this one may be unstable to a distortion that this supercell can't hold."]}, "run_times": {"this_property": ["Our DFT code, r²SCAN single point, 2 runs (8 atoms): 6 s (32 k-points) and 10 s (128 k-points) on 4 vCPUs (AMD EPYC).", "Our DFT code, r²SCAN single point with band energies, 3 runs (8 atoms, 5×5×5 k-mesh): from 9 s (bands at 2 k-points) to 16 s (bands at 36 k-points) on 4 vCPUs (AMD EPYC), summing to 35 s.", "Our DFT code, HSE06 single point (8 atoms, 54 k-points): 28 s on 16 vCPUs (AMD EPYC).", "Our DFT code, r²SCAN DFPT Γ-point phonons, permittivity and Born charges with their ground state (8 atoms, 128 k-points, 128-point k-mesh for the density and further k-points of its own for the field's response): 70 s on 16 vCPUs (AMD EPYC).", "pydefect, finite-size charge corrections, 13 runs: 2 to 3 s each on 4 vCPUs (AMD EPYC), summing to 33 s.", "Its runs, timed or not, include those on the perfect crystal, and the semilocal search for the defect's structures."]}}